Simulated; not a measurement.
{"formula": "K3AgCu2Cl8", "space_group": "C2/m", "property": "relaxed structure and formation energy", "method": {"name": "r²SCAN+U+rVV10 (U = 3 eV on Cu)", "program": "dft", "known_error": "On oxides, oxysalts and halides of mono- and divalent Cu in our tests, each left out of the fit of its elements' energies, it missed measured formation enthalpies by 0.02 eV per atom on average. Its competing phases and elements may have used any of our builds. Put on one zero, their energies agreed within 0.13 meV per atom in nine of ten, but about one magnetic run in fifty ended in another state."}, "notes": ["A learned potential took the relaxation's first steps, and DFT finished it. No distortion of lower symmetry was looked for, except any that an order of spins or orbitals brings, so the crystal may be unstable against one.", "The hull is built from a list of measured and predicted phases of these elements, in the same method. Most of those were relaxed by a learned potential and then loosely by DFT, which in a few left the potential's cell as it was.", "The energies of the metals with a U, and of O₂, F₂ and Cl₂, each have a shift that is fitted to measured formation enthalpies.", "A label such as K1 counts that element's sites, in the structure's order.", "The formation energy is relative to bcc K, fcc Ag, Cu's fitted energy and Cl₂'s fitted energy.", "Our list of phases has no other structure of this formula, so none was compared.", "In our tests on five chlorides and bromides, the gap in r²SCAN with a U was up to 1.5 eV too narrow.", "r²SCAN+U+rVV10 can choose the wrong magnetic order, or give one to a crystal that really has none.", "Where Cu is beyond divalent, the gap and the moments can be false: r²SCAN with a U gave both to LaCuO₃, whose films are paramagnetic metals (Wang et al., arXiv:2504.07369, 2025)."], "caution": "Some of these results are doubtful; see the notes after them.", "values": {"formation_energy_eV_per_atom": -1.318, "energy_above_hull_meV_per_atom": 70, "band_gap_eV": 0.35, "gap_is_direct": false, "least_direct_gap_eV": 0.48, "density_g_per_cm3": 2.87, "volume_Å3_per_atom": 26.29, "magnetic_order": "antiferromagnetic", "kind_of_order_is_decided_in_this_method": true, "net_moment_μB_per_formula_unit": 0.0, "dimensions_of_bonding": 3, "is_polar": false, "nearest_neighbours_Å": {"Cu–Cl": 2.16, "Ag–Cl": 2.49, "K–Cl": 3.01}, "neighbours": {"K1": "8 Cl (4 at 3.24, 2 at 3.32 and 2 at 3.70 Å)", "K2": "8 Cl at 3.01 to 3.54 Å [2 more Cl at 3.94 Å]", "Ag": "6 Cl (2 at 2.49 and 4 at 2.71 Å) [AgCl₆ octahedron, angles 85 to 95°]", "Cu": "4 Cl (1 at 2.16, 2 at 2.23 and 1 at 2.46 Å) [CuCl₄, with angles of 95, 99, 103 and 127°]", "Cl1": "1 Cu at 2.46 Å, 1 Ag at 2.49 Å (Cu–Cl–Ag 175°) and 4 K (1 at 3.09, 2 at 3.54 and 1 at 3.70 Å)", "Cl2": "1 Cu at 2.16 Å and 2 K at 3.01 and 3.32 Å", "Cl3": "1 Cu at 2.23 Å, 1 Ag at 2.71 Å (Cu–Cl–Ag 162°) and 3 K (1 at 3.24, 1 at 3.26 and 1 at 3.39 Å)"}, "shortest_distances_of_other_pairs_Å": {"K–Cu": 3.74}, "lowest_mixture_of_other_formulas": [{"formula": "KCuCl3", "space_group": "P2_1/c", "share_of_atoms": 0.714, "formation_energy_eV_per_atom": -1.373, "structure_is_from": "the Materials Project"}, {"formula": "AgCl", "space_group": "Fm-3m", "share_of_atoms": 0.143, "formation_energy_eV_per_atom": -0.617, "structure_is_from": "the Materials Project"}, {"formula": "KCl", "space_group": "Fm-3m", "share_of_atoms": 0.143, "formation_energy_eV_per_atom": -2.232, "structure_is_from": "the Materials Project"}], "energy_above_that_mixture_meV_per_atom": 70}, "structure": {"cell": {"a": 12.157, "b": 7.031, "c": 8.612, "beta": 90.4}, "sites": [["K", "2a", 0, 0, 0], ["K", "4i", 0.3449, 0, 0.385], ["Ag", "2c", 0, 0, 0.5], ["Cu", "4i", 0.3396, 0, 0.8197], ["Cl", "4i", 0.1753, 0, 0.651], ["Cl", "4i", 0.2712, 0, 0.0511], ["Cl", "8j", 0.0666, 0.2662, 0.2928]], "relaxed_in": "r²SCAN+U+rVV10 (U = 3 eV on Cu)", "before_relaxation": {"source": "a calculated one from the Alexandria database", "space_group": "P-3m1", "cell": {"a": 7.084, "c": 8.988}, "sites": [["K", "1a", 0, 0, 0], ["K", "2d", "1/3", "2/3", 0.3822], ["Ag", "1b", 0, 0, 0.5], ["Cu", "2d", "1/3", "2/3", 0.8038], ["Cl", "2d", "1/3", "2/3", 0.0455], ["Cl", "6i", 0.1691, 0.8309, 0.6781]]}}, "notes_on_the_results": {"notes": ["The crystal's relaxation moved far from the starting structure.", "The crystal's relaxation began in space group P-3m1 with 14 atoms in the primitive cell, and didn't keep that symmetry.", "Through its 6 Cl, Ag shares corners with 6 Cu. Through its 4 Cl, Cu shares corners with 3 Ag. That count leaves out K.", "The starting structure's symmetry leaves electrons in a partly filled degenerate level, so strains that split it were tried too, and led to this state.", "Occupations of the d shells' natural orbitals, out of 1 for each spin, with U = 3 eV on Cu: Cu, majority 1.00 × 2, 0.99 × 3 and minority 1.00 × 2, 0.99, 0.98, 0.56.", "The electrons with a U may settle in several states, and this is the lowest that a search found in this cell.", "The band gap is indirect, from the zone-boundary point k = (0, 0, 0.5) to a point near k = (0.04, 0.62, 0.02). The least direct gap lies at a point near k = (0, 0.13, 0.5). Here k is in the reciprocal axes of the conventional cell."]}, "run_times": {"relaxation_and_ground_state": ["The learned potential PET-MAD, first guess at the structure, which DFT may not use (14 atoms): 15 s on 4 vCPUs (AMD EPYC).", "r²SCAN+U+rVV10 single point, 2 runs (14 atoms, spin-polarised): 46 s (72 k-points, light settings) and 1.7 min (36 k-points) on 4 vCPUs (Intel Xeon).", "r²SCAN+U+rVV10 single point, 7 runs (spin-polarised): from 21 s (14 atoms, 100 k-points, light settings) to 83 s (28 atoms, 50 k-points, light settings) on 16 vCPUs (Intel Xeon), summing to 6.2 min.", "r²SCAN+U+rVV10 search for the lowest filling of the orbitals, 3 runs (14 atoms, 9 k-points, spin-polarised, light settings): 49 s to 3.9 min each on 4 vCPUs (Intel Xeon), summing to 6.1 min.", "r²SCAN+U+rVV10 single point, 4 runs (14 atoms): from 22 s (100 k-points, light settings) to 31 s (18 k-points, spin-polarised, light settings) on 4 vCPUs (Intel Xeon), summing to 1.8 min.", "r²SCAN+U+rVV10 single point, 40 runs: from 5 s (14 atoms, 72 k-points, spin-polarised, light settings) to 95 s (14 atoms, 288 k-points, spin-polarised) on 16 vCPUs, summing to 21 min.", "r²SCAN+U+rVV10 relaxation (14 atoms, 135 k-points, spin-polarised, 4 steps): 1.9 min on 16 vCPUs (Intel Xeon).", "r²SCAN+U+rVV10 relaxation, 5 runs (spin-polarised): from 91 s (14 atoms, 120 k-points, 9 steps) to 3.1 min (28 atoms, 72 k-points, 14 steps) on 16 vCPUs (Intel Xeon), summing to 9.7 min.", "r²SCAN+U+rVV10 single point with band energies, 4 runs (14 atoms, 108 k-points, spin-polarised): from 33 s (bands at 15 k-points) to 75 s (bands at 114 k-points) on 16 vCPUs (Intel Xeon), summing to 3.6 min.", "Together these used 12 vCPU-hours."]}}